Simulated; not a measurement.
{"formula": "YSb3Te6", "space_group": "P2_1/m", "property": "orbital make-up of the electronic states", "method": {"name": "r²SCAN+rVV10, with Löwdin's projections of the states", "program": "our DFT code", "known_error": "In our tests on 61 crystals, our DFT code and VASP agreed within 0.05 eV on a centre and 1 point on a share nine times in ten, but another choice of orbitals often changes a share by 10 to 60% of itself, and typically moves a centre by 0.1 eV, or by 0.3 for an early metal's d and 0.7 for a metal's p."}, "notes": ["Our DFT code projects the states on free atoms' orbitals, made orthogonal by Löwdin's method, and our own script averages over energy, so counts and shares are approximate.", "A shell's centre is the mean energy of the middle 80% of its filled states, over all its element's atoms, and its marks are the means around their 10% and 90% points. Its count includes its share of the bonds, so a formally empty shell has one too.", "Energies are from the valence-band top, and states are counted down to −17 eV. A shell may have gaps between its marks, so its centre is a mean and needn't be a level. Weight in a distant band can pull a mark far out, and the centre too.", "The shares of the highest filled and the lowest empty state are means over any states that are degenerate with them. Those within 0.3 eV can differ, since a flatter band nearby can outweigh that state.", "The rest of the states lies in shells that aren't named, such as most elements' outer s, or in no orbital, as between the atoms. Most metals' empty p shells aren't projected on, so their neighbours' counts and shares take in part of that weight.", "The d shell of Y is wide enough to take in part of the neighbours' states, so its weight in the filled states can be too high.", "These states are calculated without spin–orbit coupling, which would split Sb 5p and Te 5p.", "The remaining notes are on the crystal's structure and ground state.", "Without spin–orbit coupling, a narrow gap in r²SCAN+rVV10 of a compound of Sb, Te, Hg or Tl can be too wide as well as too narrow.", "With spin–orbit coupling a gap in r²SCAN+rVV10 is usually too narrow, so it needn't be nearer the real one than the gap without."], "caution": "The crystal's structure or ground state is in some doubt; see the notes after the results.", "structure": {"cell": {"a": 12.932, "b": 4.229, "c": 12.899, "beta": 109.24}, "sites": [["Y", "2e", 0.1919, 0.25, 0.0413], ["Sb", "2e", 0.343, 0.25, 0.4481], ["Sb", "2e", 0.6037, 0.25, 0.1428], ["Sb", "2e", 0.9577, 0.25, 0.6964], ["Te", "2e", 0.1258, 0.25, 0.4742], ["Te", "2e", 0.2359, 0.25, 0.8026], ["Te", "2e", 0.5715, 0.25, 0.3904], ["Te", "2e", 0.6109, 0.25, 0.9227], ["Te", "2e", 0.7641, 0.25, 0.7572], ["Te", "2e", 0.9713, 0.25, 0.1053]], "relaxed_in": "r²SCAN+rVV10", "starting_structure": "a calculated one from the Alexandria database"}, "values": {"filled_shells": {"Y 4d": {"electrons_per_atom": 1.9, "centre_eV": null, "lower_mark_eV": null, "upper_mark_eV": -1.0}, "Sb 5s": {"electrons_per_atom": 1.9, "centre_eV": -9.17, "lower_mark_eV": -12.7, "upper_mark_eV": -2.4}, "Sb 5p": {"electrons_per_atom": 2.7, "centre_eV": null, "lower_mark_eV": null, "upper_mark_eV": -1.9}, "Te 5s": {"electrons_per_atom": 1.8, "centre_eV": -11.27, "lower_mark_eV": -12.7, "upper_mark_eV": -7.4}, "Te 5p": {"electrons_per_atom": 4.3, "centre_eV": -2.77, "lower_mark_eV": -5.6, "upper_mark_eV": -1.0}}, "shares_within_0.3_eV_of_the_valence_band_top_percent": {"Te 5p": 76, "Sb 5s": 8, "Sb 5p": 8, "Y 4d": 3, "Te 5s": 1, "the rest": 3}, "shares_within_0.3_eV_of_the_conduction_band_bottom_percent": {"Sb 5p": 58, "Te 5p": 20, "Y 4d": 8, "Te 5s": 8, "Sb 5s": 1, "the rest": 5}, "shares_of_the_highest_filled_state_percent": {"Te 5p": 79, "Sb 5s": 8, "Sb 5p": 7, "Y 4d": 2, "Te 5s": 1, "the rest": 3}, "shares_of_the_lowest_empty_state_percent": {"Sb 5p": 53, "Te 5p": 21, "Y 4d": 12, "Te 5s": 6, "Sb 5s": 1, "the rest": 6}}, "ground_state": {"method": "r²SCAN+rVV10", "program": "our DFT code", "energy_above_hull_meV_per_atom": 33, "magnetic_order": "none"}, "notes_on_the_results": {"notes": ["Part of Y 4d lies far down, among the s bands, which pull its lower mark down to −9.5 eV, and can pull its centre too, which comes out at −2.91 eV, so neither is given as a value.", "Part of Sb 5p lies far down, among the s bands, which pull its lower mark down to −9.5 eV, and can pull its centre too, which comes out at −4.09 eV, so neither is given as a value.", "The remaining notes are on the crystal's structure and ground state.", "The ground state's band edges weren't searched for again with spin–orbit coupling, so its gap with that may be too wide."]}, "run_times": {"this_property": ["Our DFT code, r²SCAN+rVV10 single point with density of states (20 atoms, 63 k-points, 325-point k-mesh for the density of states): 1.7 min on 16 vCPUs (AMD EPYC)."]}}